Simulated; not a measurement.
{"formula": "C14H9F3N4O", "space_group": "P-1", "property": "spin–orbit splittings at the band edges", "method": {"name": "r²SCAN with spin–orbit coupling", "program": "dft", "known_error": "In our tests on 11 semiconductors with no atom heavier than tellurium, r²SCAN's split-off energies were typically 5% under the measured ones (in Carrier and Wei, arXiv:cond-mat/0403409), while its gaps are usually too narrow, and its spin splittings have had only one test against measurement (Sakano et al., arXiv:1205.3005)."}, "notes": ["The bands, and so the gap, were made self-consistent with spin–orbit coupling, with no atom moved.", "The crystal has an inversion, which with time reversal keeps every level twofold, so no band's spins are split.", "Coordinates of k are in the reciprocal axes of the conventional cell.", "The remaining notes are on the crystal's structure and ground state.", "In a crystal of molecules, the gap in r²SCAN+rVV10 was typically 35 to 45% narrower than by G₀W₀ in our tests."], "structure": {"cell": {"a": 7.601, "b": 7.88, "c": 10.44, "alpha": 86.35, "beta": 76.98, "gamma": 86.1}, "sites": [["C", "2i", 0.0543, 0.2213, 0.418], ["C", "2i", 0.0675, 0.4946, 0.7163], ["C", "2i", 0.1041, 0.5014, 0.3123], ["C", "2i", 0.1166, 0.7729, 0.6096], ["C", "2i", 0.1166, 0.2711, 0.0414], ["C", "2i", 0.1233, 0.1142, 0.1022], ["C", "2i", 0.1642, 0.3572, 0.3788], ["C", "2i", 0.1766, 0.6311, 0.6776], ["C", "2i", 0.218, 0.6466, 0.278], ["C", "2i", 0.2733, 0.371, 0.0142], ["C", "2i", 0.2878, 0.0543, 0.136], ["C", "2i", 0.3802, 0.6699, 0.3177], ["C", "2i", 0.4285, 0.8302, 0.27], ["C", "2i", 0.4217, 0.0786, 0.6995], ["H", "2i", -0.0062, 0.3267, 0.0158], ["H", "2i", 0.008, 0.036, 0.1273], ["H", "2i", 0.1026, 0.1114, 0.4707], ["H", "2i", 0.1139, 0.3839, 0.769], ["H", "2i", 0.2028, 0.8786, 0.5787], ["H", "2i", 0.2972, 0.3507, 0.4008], ["H", "2i", 0.3068, 0.6287, 0.704], ["H", "2i", 0.4493, 0.5863, 0.3782], ["H", "2i", 0.4617, 0.6389, 0.9606], ["O", "2i", 0.281, 0.5179, 0.962], ["N", "2i", 0.1715, 0.7839, 0.2089], ["N", "2i", 0.2999, 0.8954, 0.2042], ["N", "2i", 0.4228, 0.2927, 0.0509], ["N", "2i", 0.4334, 0.1392, 0.1103], ["F", "2i", 0.2842, 0.0492, 0.8026], ["F", "2i", 0.3499, 0.1746, 0.6102], ["F", "2i", 0.4798, 0.9284, 0.6453]], "relaxed_in": "r²SCAN+rVV10", "starting_structure": "a measured one from the Crystallography Open Database"}, "values": {"r²SCAN_gap_without_the_coupling_eV": 2.59, "r²SCAN_gap_with_the_coupling_eV": 2.59, "valence_top_at": "zone-boundary point k = (0.5, 0, 0.5)", "conduction_bottom_at": "zone-boundary point k = (0, 0.5, 0)", "valence_spin_splitting_meV": 0, "valence_spin_splitting_coefficient_α_eV_Å": 0, "conduction_spin_splitting_meV": 0, "conduction_spin_splitting_coefficient_α_eV_Å": 0}, "ground_state": {"method": "r²SCAN+rVV10", "program": "dft", "energy_above_hull_meV_per_atom": 329, "magnetic_order": "none"}, "notes_on_the_results": {"notes": ["Without the coupling, neither edge is a threefold level that lies clear of the other bands, so no split-off energy is given.", "The remaining notes are on the crystal's structure and ground state.", "Its volume ends 8% smaller and its cell's c ends 7% shorter than in the measured structure from which it began. The calculation leaves out thermal and zero-point expansion."]}, "run_times": {"this_property": ["r²SCAN single point, 2 runs (62 atoms): 15 s (18 k-points) and 43 s (72 k-points) on 16 vCPUs (Intel Xeon).", "r²SCAN single point with band energies, 2 runs (62 atoms, 18 k-points): 9 s (bands at 38 k-points) and 50 s (bands at 81 k-points) on 16 vCPUs.", "r²SCAN+SOC single point with band energies (62 atoms, 18 k-points, with a search for the band edges over many further k-points): 39 s on 16 vCPUs (Intel Xeon).", "Together these used 42 vCPU-minutes."]}}